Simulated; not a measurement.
{"formula": "CuMg2GaSe4", "space_group": "I-42m", "property": "point defect", "of": {"defect": "Mn on Mg's site"}, "method": {"name": "r²SCAN supercell at one k-point, searched from several starting structures in PBEsol, corrected for its size, and set against HSE06's band edges", "program": "VASP 6.6.1, with our DFT code for the band edges and the permittivity, and pydefect 0.10.1 for the correction", "known_error": "Twenty-nine levels of Ti to Cu, nearly all in tetrahedral semiconductors, were 0.2 eV from measured ones on average, but both in gaps of over 3.5 eV were 0.8 too high; formation energies were 0.5 eV off for Schottky and Frenkel pairs, nearly all in halides, and a like calculation of neutral oxygen vacancies was 0.8 eV off."}, "notes": ["Charges from +3 to −3 were calculated, in a supercell of 48 atoms whose images lie 10.8 Å apart. There, at one mean-value k-point, away from Γ, VASP relaxed 38 defect structures with PBEsol, and then, with r²SCAN, the best at each charge that the defect held. A relaxation stops, often at its first step in the second functional, once it is predicted to gain under 4 meV more in the first or 8 meV in the second, and that gain is counted. One that runs out of steps may have up to 50 meV left. The size correction (after Kumagai and Oba) uses a static permittivity of 8.4 to 8.6 by axis.", "Where Mn has a partly filled d or f shell, its levels are less sure, since r²SCAN misplaces such a shell.", "The remaining notes are on the crystal's structure and ground state.", "r²SCAN puts Cu's and Ag's filled d levels too high, so such a compound's gap is typically 0.6 to 1.1 eV too narrow, and can close."], "caution": "Some of these results are doubtful; see the notes after them.", "values": {"host_band_gap_eV": 2.21, "stable_charges": [0], "transition_levels": [], "formation_energy_with_fermi_level_at_valence_band_top_eV": {"+2": 0.78, "+1": 0.2, "0": -0.01, "-1": 2.79}, "formation_energy_with_fermi_level_in_mid_gap_eV": -0.01, "growth_for_these_energies": {"favours_the_defect": "most", "chemical_potentials_from_elements_at_0_K_eV": {"Mn": -1.67, "Mg": -2.74}, "in_equilibrium_with": ["the phases into which the crystal would decompose, in its place", "solid MgSe from the Materials Project", "solid MnSe from the Materials Project"]}, "unpaired_electrons": {"0": 5}}, "structure": {"cell": {"a": 5.779, "c": 11.509}, "sites": [["Cu", "2a", 0, 0, 0], ["Mg", "4d", 0, 0.5, 0.25], ["Ga", "2b", 0, 0, 0.5], ["Se", "8i", 0.2481, 0.2481, 0.3837]], "relaxed_in": "r²SCAN", "starting_structure": "a calculated one, made by putting other elements into a structure from the Materials Project or the Crystallography Open Database and relaxing it with the learned potential PET-OMat"}, "ground_state": {"method": "r²SCAN", "program": "our DFT code", "energy_above_hull_meV_per_atom": 30, "magnetic_order": "none"}, "notes_on_the_results": {"notes": ["Aligned by the mean electrostatic potential, HSE06's valence-band top lies 0.66 eV below r²SCAN's, and its conduction-band bottom 0.13 eV above r²SCAN's, whose gap is 1.43 eV with the supercell's settings. Unless it is said below, a deep level stays put while those edges move, so its depth changes by that edge's shift.", "The defect is neutral at every Fermi level, with no level in the gap. No positive state was found to be stable in the gap (though the crossing (+1/0) lies only 0.21 eV inside the valence band).", "At a charge of 0, with five unpaired electrons and 96% of the atoms' spin on one Mn, it has 4 Se at 2.54 Å, where Mg had 4 Se at 2.56 Å.", "These energies put the crystal 30 meV per atom above its competing phases of other formulas, so it is taken as level with them, which narrows the chemical potentials' range or fixes them.", "These numbers aren't settled, and are only for information. With the Fermi level at the valence-band top, the formation energy came out at 2.12 eV at a charge of +3.", "With the Fermi level at the valence-band top, the formation energy is 6.15 eV at a charge of −2 and 9.07 eV at −3. By these runs those charges are never stable, and in a larger cell the defect may not keep them.", "Elemental Mn is taken as antiferromagnetic, body-centred cubic δ-Mn. That came out below α-Mn, the real form at room temperature, in the collinear magnetic orders that we calculated. When neutral it costs about nothing, so it mixes freely with the host.", "At a charge of +2 and +1, where it isn't stable, the last carriers may be the band's own, which only so small a cell holds near the defect. Only the nearest neighbours are listed, so longer bonds may be left out."]}, "run_times": {"this_property": ["Our DFT code, r²SCAN single point (8 atoms, 75 k-points): 12 s on 4 vCPUs (Intel Xeon Platinum 8488C).", "Our DFT code, HSE06 single point with band energies (8 atoms, 75 k-points, bands at 2 k-points): 62 s on 16 vCPUs (AMD EPYC).", "Our DFT code, r²SCAN single point with band energies (8 atoms, 5×5×5 k-mesh, bands at 4 k-points): 7 s on 4 vCPUs (Intel Xeon 6975P-C).", "Our DFT code, r²SCAN DFPT Γ-point phonons, permittivity and Born charges with their ground state (8 atoms, 147 k-points, further k-points of its own for the field's response): 2.2 min on 4 vCPUs (Intel Xeon 6975P-C).", "pydefect, finite-size charge corrections, 42 runs: 2 to 3 s each on 4 vCPUs (AMD EPYC), summing to 92 s.", "Its runs, timed or not, include those on the perfect crystal, and any on an element, but not those behind its hull of competing phases."]}}